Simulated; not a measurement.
{"step": "(CH3)3CNH* → (CH3)3CN* + H*", "face": "tetragonal WSi₂(112)", "about": "Part of a network of reactions for the thermal atomic layer deposition of WSi2 on itself. The slab was cut from the crystal at rev-vdW-DF2's lattice (a = 3.226, c = 7.858 Å), and is 8.4 Å thick, with its lowest 57% of atoms held and Si outermost. In rev-vdW-DF2 it had the lowest surface energy of 19 endings of 9 low-index faces that aren't polar, each in its smallest cell, at chemical potentials midway between those of the film's equilibria with its two neighbouring solids. In rev-vdW-DF2's tests of this slab with Cl, CO and an adatom, a finer k-mesh than the energies' moved an energy of adsorption by up to 0.005 eV (0.3%), a wider cell (where the site was the same) by 0.04 eV (2.4%), and more held layers by 0.09 eV (5.5%), where the percentages are of those energies' mean size. Its outer atoms shift off their symmetric places, in patterns that lie within 0.02 eV a cell of one another. The film is taken to be this form of the crystal, though it may grow in another, or be amorphous.", "method": "Plane-wave PAW DFT in our DFT code. rev-vdW-DF2 made the structures and vibrations, from starts that learned potentials proposed, and r²SCAN+rVV10, optB88-vdW and RPBE are single points on those structures. optB88-vdW is close kin to rev-vdW-DF2, so their agreement shows little, and RPBE has no dispersion, so it binds large fragments too weakly. A star marks what is adsorbed. Each fragment is alone in its cell on a clean face, where a film that grows is crowded and rough. Energies are electronic, with no zero-point energy unless they say so. The slab is W24Si60, with its lowest 48 atoms held, in a cell of 1.24 nm² by 25 Å, with a dipole correction. Its k-mesh is 2×2 shifted for structures and 3×3 for energies, which are extrapolated from a Gaussian smearing of 0.2 eV. Each energy had a search for lower electronic states. rev-vdW-DF2's also tested for a magnet, and the other methods have spin only where it found one. Wavenumbers are with the slab held still, so by the reduced mass the stretch of a bond to one of its atoms is too low, by up to about half where that atom is much the lighter. Reactants and products are each at their lowest found, and apart, from runs that aren't among those timed here. Atoms count as bonded within 1.22 times the sum of their covalent radii plus 0.1 Å, and hollows of different stacking aren't told apart.", "search": "The learned potential PET-MAD began 18 scans and 40 guesses with the bonds half made, and refined the lowest, which it also tried at 24 other places. Another learned potential climbed from 32 copies of the lowest tops. DFT tried 2 of the lowest paths, and a lower one may exist. Moves between sites and conformers are taken to be faster than the step. One calculator jumped between all these structures, which is the likely cause of any warning on its trajectory's energy.", "known_errors": ["Against 15 barriers of small molecules on Ru, Rh, Ir and NiAl, derived from measurements (three are those of functionals that match molecular beams, one of them RPBE), the mean absolute error was 0.41 eV (46% of the mean size) in rev-vdW-DF2, 0.50 (55%) in r²SCAN+rVV10, 0.35 (39%) in optB88-vdW and 0.16 (18%) in RPBE. On average rev-vdW-DF2 put the 7 from the gas 0.56 eV (77%) too low, the 5 splittings on the surface 0.29 eV (31%) too low and the 3 recombinations 0.28 eV (22%) too high. In rev-vdW-DF2, 29 differences between them of over 0.2 eV (0.87 on average) were 58% off, and 86% had the right sign. So rev-vdW-DF2 missed our pass mark (0.2 eV and 25%, with differences under 50% off and 85% right in sign). RPBE met it. Trends between faces are barely tested. No measured case had a halogen, a precursor or a large ligand, or was on Mo or a silicide.", "A random 162 steps were searched again on PET-MAD alone, about three times as hard and from another seed. In rev-vdW-DF2 its top was over 0.1 eV lower (about 14% of a typical barrier) in 24, and that much higher in 11. Only 10 of the lower ones were converged saddles that lead to the products, and those were at most 0.5 eV lower.", "As a test of the program alone, VASP made r²SCAN+rVV10 single points on the same structures for 1099 steps of smaller fragments without spin. Its barriers differed from our DFT code's by a mean 0.004 eV (0.6% of their mean size), and by at most 0.03."], "outcome": "The top is a saddle that was converged on DFT's forces, with a negative curvature along its mode. DFT relaxations from its two sides gave the structures before and after it. Those could stop at 0.05 eV/Å, so either may be a shelf and no true minimum.", "top_above_the_reactants_eV": {"rev-vdW-DF2": 1.48, "r²SCAN+rVV10": 1.5, "optB88-vdW": 1.54, "RPBE": 1.93, "range": "0.45 eV, 28% of their mean size (0.06 eV without RPBE)"}, "reaction_energy_eV": {"rev-vdW-DF2": -0.16, "r²SCAN+rVV10": -0.17, "optB88-vdW": -0.16, "RPBE": 0.34, "range": "0.51 eV, 246% of their mean size (0.01 eV without RPBE)", "signs": "differ, but only by RPBE's"}, "rates": {"about": "By transition-state theory, at kT/h over the highest in free energy of the top and the two sides, with no tunnelling, diffusion or count of equivalent paths. Where two fragments meet, a constant is per site, and is to be multiplied by both coverages. The adsorbate's atoms vibrate harmonically on a rigid slab, with imaginary modes and those under 50 cm⁻¹ raised to that, which understates the entropy of what is loosely bound.", "°C": [200, 300, 400], "forward": {"rev-vdW-DF2_zero_point_change_to_the_top_eV": -0.18, "rev-vdW-DF2_prefactor_over_the_top_at_300_°C_per_s": "1.1e+12", "log10_rate_constant_per_s": {"rev-vdW-DF2": [-1.8, 0.7, 2.4], "r²SCAN+rVV10": [-2.1, 0.4, 2.2], "optB88-vdW": [-2.5, 0.1, 1.9], "RPBE": [-6.6, -3.3, -1.0], "range": [4.8, 4.0, 3.4], "range_without_RPBE": [0.7, 0.6, 0.5]}}, "backward": {"rev-vdW-DF2_zero_point_change_to_the_top_eV": -0.08, "rev-vdW-DF2_prefactor_over_the_top_at_300_°C_per_s": "2.0e+13", "log10_rate_constant_per_s": {"rev-vdW-DF2": [-3.3, -0.4, 1.7], "r²SCAN+rVV10": [-3.8, -0.8, 1.4], "optB88-vdW": [-4.0, -0.9, 1.2], "RPBE": [-2.8, 0.1, 2.1], "range": [1.2, 1.0, 0.9], "range_without_RPBE": [0.7, 0.5, 0.5]}}}, "in_rev-vdW-DF2": {"apart": {"(CH3)3CNH*": "N to 1 Si", "(CH3)3CN*": "N to 2 Si and 1 W", "H*": "H to 1 Si"}, "along_the_path": {"before": {"eV_against_the_top_on_the_structures_mesh": -1.11, "parting_N14–H15_Å": 1.03, "bonded": "N to 1 Si and 1 W"}, "top": {"eV_against_the_top_on_the_structures_mesh": 0.0, "parting_N14–H15_Å": 1.58, "bonded": "N to 1 Si and 1 W; H to 1 Si"}, "after": {"eV_against_the_top_on_the_structures_mesh": -0.53, "parting_N14–H15_Å": 2.63, "bonded": "N to 1 Si and 1 W; H to 1 Si"}}, "at_the_top": {"bonds_to_the_slab_Å": {"N14–Si(s)": [1.71], "N14–W(s)": [2.28], "H15–Si(s)": [1.77]}, "own_bonds_Å": {"C1–C5": 1.54, "C5–C6": 1.53, "C5–C10": 1.53, "C5–N14": 1.49}, "bader_charge_e": -1.21, "bader_charges_e": {"C1": 0.02, "C5": 0.36, "C6": 0.02, "C10": 0.01, "N14": -1.49}, "work_function_eV": {"clean": 4.63, "with_it": 4.18}, "d_band_centre_of_the_bonded_atoms_when_clean_eV": -0.31, "largest_move_of_a_slab_atom_Å": 0.41, "wavenumbers_cm-1": "1156i 54 66 92 179 230 236 266 282 300 366 382 475 500 609 760 778 893 902 926 961 1001 1014 1118 1160 1196 1207 1340 1342 1370 1416 1421 1423 1439 1445 1452 2921 2923 2929 2988 2990 2994 3000 3005 3015", "structure_Å": "C1 0.00 0.00 2.97; H2 0.10 0.10 4.06; H3 0.07 -1.07 2.72; H4 -1.00 0.35 2.68; C5 1.10 0.81 2.25; C6 2.47 0.28 2.67; H7 2.60 0.35 3.76; H8 3.28 0.86 2.20; H9 2.60 -0.78 2.38; C10 0.96 2.29 2.62; H11 -0.01 2.68 2.28; H12 1.76 2.89 2.17; H13 1.02 2.41 3.71; N14 0.88 0.63 0.79; H15 -0.60 0.94 0.37; W(s) 1.97 1.25 -1.12; Si(s) 0.78 -0.82 -0.10; Si(s) -2.03 0.34 -0.47"}}, "run_times": ["a search for a fragment's poses with the learned potential PET-MAD (99 atoms): 812 s on 16 vCPUs (AMD EPYC).", "a search for a step's saddles with the learned potential PET-MAD (99 atoms): 1,118 s on 16 vCPUs (Intel Xeon).", "rev-vdW-DF2 search for a saddle and its ends in our DFT code, with the learned potential PET-MAD choosing the steps (99 atoms): 1,407 s on 16 vCPUs (Intel Xeon).", "rev-vdW-DF2 relaxation of a slab in our DFT code (84 atoms): 26 s on 16 vCPUs (AMD EPYC).", "rev-vdW-DF2 single point on a slab in our DFT code, with a search for lower electronic states, 3 runs (84 to 99 atoms): 16 to 1,505 s each on 16 vCPUs (AMD EPYC, Intel Xeon).", "r²SCAN+rVV10 single point on a slab in our DFT code, with a search for lower electronic states, 2 runs (84 to 99 atoms): 82 to 107 s each on 16 vCPUs (AMD EPYC).", "optB88-vdW single point on a slab in our DFT code, with a search for lower electronic states, 2 runs (84 to 99 atoms): 29 to 122 s each on 16 vCPUs (AMD EPYC, Intel Xeon).", "RPBE single point on a slab in our DFT code, with a search for lower electronic states, 2 runs (84 to 99 atoms): 19 to 35 s each on 16 vCPUs (AMD EPYC).", "searches for saddles and their ends with a learned potential, and not DFT (99 atoms): 29 s on one shared H100.", "rev-vdW-DF2 force constants of an adsorbate by finite differences in our DFT code, 3 runs (99 atoms): 335 to 581 s each on 16 vCPUs (AMD EPYC, Intel Xeon)."]}